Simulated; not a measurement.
{"formula": "BaC2", "space_group": "C2/c", "property": "surface energy and band edges", "of": {"face": "(1 0 -1)", "termination": "C, with Ba at 0.22 Å beneath it as cut"}, "method": {"name": "r²SCAN on a slab, with HSE06 for the band edges that are marked so", "program": "dft", "known_error": "In our tests on ten faces, ionisation energies were on average 0.4 eV off in HSE06 and 0.8 in r²SCAN, and up to 1.1 and 1.7 too low (MgO), and seven faces' affinities 0.3 and 0.4 eV off on average, and up to 0.9 and 1.2; the surface energy is untested."}, "notes": ["The band edges are the crystal's own, and leave out the face's states in the gap.", "The cut breaks 9.1 Ba–C (2.98 Å) bonds per nm², for the two new faces together.", "The slab is bare and stoichiometric. A learned potential (PET-OMat) chose its cut and starting positions, from which r²SCAN relaxed it, with its middle held. A reconstruction may have been missed.", "The remaining notes are on the crystal's structure and ground state.", "The gap in r²SCAN is typically 20 to 30% too narrow, by our tests."], "structure": {"cell": {"a": 7.572, "b": 4.78, "c": 8.185, "beta": 108.81}, "sites": [["Ba", "4e", 0, 0.1864, 0.25], ["C", "8f", 0.2323, 0.3495, 0.9472]], "relaxed_in": "r²SCAN", "starting_structure": "a calculated one from the Materials Project", "slab": {"atoms": 42, "thickness_A": 22.4, "surface_cell": {"a": 4.78, "b": 9.18, "gamma": 90.0}}}, "values": {"surface_energy_J_per_m2": 0.34, "ionisation_energy_eV": 4.67, "electron_affinity_eV": 2.34, "ionisation_energy_hse06_eV": 5.31, "electron_affinity_hse06_eV": 2.05, "gap_at_face_eV": 2.09, "filled_surface_states_above_valence_top_eV": 0.24, "tensile_surface_stress_averaged_over_directions_N_per_m": 0.6, "outer_atoms_move_out_from_slab_middle_A": {"C": -0.19}}, "ground_state": {"method": "r²SCAN", "program": "dft", "energy_above_hull_meV_per_atom": 44, "magnetic_order": "none"}, "run_times": {"this_property": ["The learned potential PET-OMat, first guess at the structure, which DFT may not use (6 atoms): 8 s on 4 vCPUs (AMD EPYC).", "The learned potential PET-OMat, screening and relaxations of candidate slabs, 3 runs (at most 128 atoms): from 45 s (1 face) to 3.6 min (14 faces) on 16 vCPUs, summing to 5.6 min.", "r²SCAN relaxation in a fixed cell, 6 runs (cell with vacuum): from 17 s (42 atoms, 8 k-points, 2 steps) to 23 s (42 atoms, 8 k-points, 5 steps) on 16 vCPUs (AMD EPYC), summing to 1.9 min.", "r²SCAN single point, 6 runs (cell with vacuum): from 12 s (30 atoms, 15 k-points) to 18 s (48 atoms, 9 k-points) on 16 vCPUs (AMD EPYC), summing to 87 s.", "r²SCAN single point, 6 runs: from 8 s (6 atoms, 120 k-points) to 23 s (30 atoms, 4 k-points, cell with vacuum) on 4 vCPUs (AMD EPYC), summing to 89 s.", "r²SCAN single point with band energies, 3 runs (cell with vacuum): from 28 s (42 atoms, 15 k-points, bands at 18 k-points) to 35 s (42 atoms, 15 k-points, bands at 26 k-points) on 16 vCPUs (AMD EPYC), summing to 96 s.", "r²SCAN single point with band energies, 2 runs (6 atoms, bands at 1 k-point): 5 s (63 k-points) and 6 s (75 k-points) on 4 vCPUs (AMD EPYC).", "HSE06 single point with band energies (6 atoms, 75 k-points, bands at 5 k-points): 9 s on 16 vCPUs (AMD EPYC).", "HSE06 single point, 3 runs (30 atoms, cell with vacuum): from 32 s (4 k-points) to 49 s (6 k-points) on 16 vCPUs (AMD EPYC), summing to 2.0 min.", "Together these used 3.5 vCPU-hours.", "These runs were for 3 cuts of its faces together."]}}